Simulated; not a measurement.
{"series": "XPS shifts: added H atoms in amorphous In–Zn oxides", "what_changes": "Zn's share of the cations, and the rate of cooling where the members' names differ in it", "about": "These values are gathered from the members' own records, and the series may have further members that aren't given here. A pair of members is compared in the methods that have both. The methods disagree on it if two put it in opposite orders, each by more than any stated margin, and it's otherwise too close to tell if one is within that margin. Signs are counted likewise. A percentage is null where the mean size is within the margin. Agreement between methods doesn't show that they're right.", "quantities": [{"quantity": "the mean over a film of the In 3d shift of a metal with a share of the trapped electrons at charge −1 (with two electrons trapped on metals), with the hole, in eV", "methods_and_checks": ["Plane-wave PAW DFT in VASP 6.6.1, with the potentials In_d, Ga_d_GW, Zn, O and H, at 450 eV, in a periodic amorphous cell of about 72 metal atoms, made self-consistent at the one k-point (¼, ¼, ¼). Each run begins with a rough one in PBEsol, which in a charged cell gives a BRMIX warning, as it starts from neutral atoms. Every run is a single point at a structure that r²SCAN relaxed in our DFT code, in a cell that a learned potential had quenched. A defect's structure is a minimum from a search about one site. It needn't be the lowest there, nor its charge the stable one. The cell has one defect for about 100 O, and a uniform background cancels any charge. Its O are matched to the perfect film's by the least movement, which also names any vacant site, and a distance from the defect is from the nearest of that site and its H. r²SCAN and LAK are meta-GGAs, and HSE06 is a screened hybrid. A shift is a core electron's binding energy, as XPS sees it, less its element's mean in the perfect cell. An initial-state shift has no hole, and is that of the depth of r²SCAN's 1s level, for the metals too. A shift with the hole comes from the cost in total energy of taking an electron from one atom's O 1s, In 3d, Ga 2p or Zn 2p shell and out of the cell, while the valence electrons relax, without spin, and the atoms and the other core electrons are held. That cost less the 1s level's depth is set against its mean over eight O, or two atoms of that metal, drawn at random from the perfect cell, and the difference is added to the initial-state shift. A defect's cell is aligned with the perfect one on the levels of the half of the atoms that lie furthest from the defect. The atoms described are any hydroxyl's O, the nearest metal to any H on metal and, where electrons are trapped, the nearby metal or pair of metals whose spheres gain most s electrons in r²SCAN. Beside an H, those must also match the metals that hold the electrons in our DFT code. If that leaves no O or no metal, the most changed one is added, which is that within 4 Å whose 1s level the defect moves most, up or down. In, Ga and Zn count as bonded to O within 2.65, 2.35 and 2.5 Å, and to H within 2.45, 2.2 and 2.25, and H to O within 1.3. An initial-state shift can have the wrong sign beside a defect: in our first 450 or so defects, r²SCAN's hole added 0.4 to 1.0 eV at a hydroxyl, and took 0.3 to 1.0 eV from a metal with trapped electrons, 0.2 ± 0.1 from a hydride's metal and 0.1 ± 0.2 from an O beside a vacancy. Beside a charged defect that was alone, with no free carriers, the shifts would be roughly 0.2 eV higher for each positive charge and lower for each negative one, which can be 100% of them, and that isn't added. The few drawn atoms leave the zero of the shifts with a hole unsure by about 0.04 eV, or 8% of a shift of 0.5 eV. In five defects' cells, a cutoff of 600 eV or four k-points moved r²SCAN's shifts by at most 0.01 eV, or 2% of their mean size. Between gases, such shifts were within about 5% of those of PySCF with all electrons, though each metal had only two or three gases. No larger cell was tried, and no second code has repeated a film. Against hydroxyls' measured O 1s shifts in eight crystalline hydroxides and oxyhydroxides, r²SCAN's were 14% (0.16 eV) off on average, mostly too small, which passes our bar of 25%. LAK's and HSE06's were 12% off. In amorphous InGaZnO₄, ZnGa₂O₄ and ZnAl₂O₄, seven separations of O 1s from a metal's line, less the same in that metal's own oxide, were 92% (0.23 eV) off in r²SCAN, which misses that bar, though the sources themselves scatter by 0.1 to 0.3 eV. The shifts of metal–metal bonds in GaSe and InSe had the right sign and were 33% too small, but are too few for a test. No shift at a vacancy or a hydride was checked. Sites with no such form, which can be most of them, give no value. Two sites that lead to one form count once, and a quantity is over those that have it in all its methods. The methods share their atoms, so they can agree on a difference that is only the sample's scatter."], "members": [{"member": "In:Ga:Zn = 1:0:0, cooled at 30 K/ps", "note": "Over 63 values, with a standard error of about 0.03. In 49, the form is shallow in r²SCAN, and may ionise in a larger cell. In 46, the form leaves a lasting rearrangement of the film. In 63, the form is of a sort that in HSE06 is almost never as stable as charge +1, except in Ga-rich films with no In. In 8, the form relaxes to another structure in HSE06. In 19, the form lies over another that a wider search found at its site.", "r²SCAN": -0.28, "HSE06": -0.34}, {"member": "In:Ga:Zn = 5:0:1, cooled at 30 K/ps", "note": "Over 44 values, with a standard error of about 0.03. In 38, the form is shallow in r²SCAN, and may ionise in a larger cell. In 30, the form leaves a lasting rearrangement of the film. In 44, the form is of a sort that in HSE06 is almost never as stable as charge +1, except in Ga-rich films with no In. In 4, the form lies over another that a wider search found at its site. In 7, the form relaxes to another structure in HSE06.", "r²SCAN": -0.35, "LAK": -0.39, "HSE06": -0.42}, {"member": "In:Ga:Zn = 2:0:1, cooled at 30 K/ps", "note": "Over 49 values, with a standard error of about 0.04. In 29, the form leaves a lasting rearrangement of the film. In 49, the form is of a sort that in HSE06 is almost never as stable as charge +1, except in Ga-rich films with no In. In 40, the form is shallow in r²SCAN, and may ionise in a larger cell. In 12, the form lies over another that a wider search found at its site. In 6, the form relaxes to another structure in HSE06.", "r²SCAN": -0.35, "LAK": -0.39, "HSE06": -0.42}, {"member": "In:Ga:Zn = 1:0:1, cooled at 10 K/ps", "note": "Over 38 values, with a standard error of about 0.05. In 22, the form leaves a lasting rearrangement of the film. In 38, the form is of a sort that in HSE06 is almost never as stable as charge +1, except in Ga-rich films with no In. In 31, the form is shallow in r²SCAN, and may ionise in a larger cell. In 7, the form lies over another that a wider search found at its site. In 2, the form relaxes to another structure in HSE06.", "r²SCAN": -0.37, "LAK": -0.41, "HSE06": -0.46}, {"member": "In:Ga:Zn = 1:0:2, cooled at 10 K/ps", "note": "Over 32 values, with a standard error of about 0.05. In 27, the form is shallow in r²SCAN, and may ionise in a larger cell. In 7, the form lies over another that a wider search found at its site. In 32, the form is of a sort that in HSE06 is almost never as stable as charge +1, except in Ga-rich films with no In. In 18, the form leaves a lasting rearrangement of the film.", "r²SCAN": -0.35, "LAK": -0.39, "HSE06": -0.44}, {"member": "In:Ga:Zn = 1:0:3, cooled at 30 K/ps", "note": "Over 25 values, with a standard error of about 0.04. In 24, the form is shallow in r²SCAN, and may ionise in a larger cell. In 13, the form leaves a lasting rearrangement of the film. In 4, the form lies over another that a wider search found at its site. In 25, the form is of a sort that in HSE06 is almost never as stable as charge +1, except in Ga-rich films with no In.", "r²SCAN": -0.52, "LAK": -0.56, "HSE06": -0.64}, {"member": "In:Ga:Zn = 1:0:5, cooled at 30 K/ps", "note": "Over 14 values, with a standard error of about 0.08. In 14, the form is of a sort that in HSE06 is almost never as stable as charge +1, except in Ga-rich films with no In. In 12, the form is shallow in r²SCAN, and may ionise in a larger cell. In 8, the form leaves a lasting rearrangement of the film. In 2, the form lies over another that a wider search found at its site.", "r²SCAN": -0.54, "LAK": -0.57, "HSE06": -0.64}]}, {"quantity": "the mean over a film of the In 3d shift of the most changed metal within 4 Å at charge +1, with the hole, in eV", "methods_and_checks": ["Plane-wave PAW DFT in VASP 6.6.1, with the potentials In_d, Ga_d_GW, Zn, O and H, at 450 eV, in a periodic amorphous cell of about 72 metal atoms, made self-consistent at the one k-point (¼, ¼, ¼). Each run begins with a rough one in PBEsol, which in a charged cell gives a BRMIX warning, as it starts from neutral atoms. Every run is a single point at a structure that r²SCAN relaxed in our DFT code, in a cell that a learned potential had quenched. A defect's structure is a minimum from a search about one site. It needn't be the lowest there, nor its charge the stable one. The cell has one defect for about 100 O, and a uniform background cancels any charge. Its O are matched to the perfect film's by the least movement, which also names any vacant site, and a distance from the defect is from the nearest of that site and its H. r²SCAN and LAK are meta-GGAs, and HSE06 is a screened hybrid. A shift is a core electron's binding energy, as XPS sees it, less its element's mean in the perfect cell. An initial-state shift has no hole, and is that of the depth of r²SCAN's 1s level, for the metals too. A shift with the hole comes from the cost in total energy of taking an electron from one atom's O 1s, In 3d, Ga 2p or Zn 2p shell and out of the cell, while the valence electrons relax, without spin, and the atoms and the other core electrons are held. That cost less the 1s level's depth is set against its mean over eight O, or two atoms of that metal, drawn at random from the perfect cell, and the difference is added to the initial-state shift. A defect's cell is aligned with the perfect one on the levels of the half of the atoms that lie furthest from the defect. The atoms described are any hydroxyl's O, the nearest metal to any H on metal and, where electrons are trapped, the nearby metal or pair of metals whose spheres gain most s electrons in r²SCAN. Beside an H, those must also match the metals that hold the electrons in our DFT code. If that leaves no O or no metal, the most changed one is added, which is that within 4 Å whose 1s level the defect moves most, up or down. In, Ga and Zn count as bonded to O within 2.65, 2.35 and 2.5 Å, and to H within 2.45, 2.2 and 2.25, and H to O within 1.3. An initial-state shift can have the wrong sign beside a defect: in our first 450 or so defects, r²SCAN's hole added 0.4 to 1.0 eV at a hydroxyl, and took 0.3 to 1.0 eV from a metal with trapped electrons, 0.2 ± 0.1 from a hydride's metal and 0.1 ± 0.2 from an O beside a vacancy. Beside a charged defect that was alone, with no free carriers, the shifts would be roughly 0.2 eV higher for each positive charge and lower for each negative one, which can be 100% of them, and that isn't added. The few drawn atoms leave the zero of the shifts with a hole unsure by about 0.04 eV, or 8% of a shift of 0.5 eV. In five defects' cells, a cutoff of 600 eV or four k-points moved r²SCAN's shifts by at most 0.01 eV, or 2% of their mean size. Between gases, such shifts were within about 5% of those of PySCF with all electrons, though each metal had only two or three gases. No larger cell was tried, and no second code has repeated a film. Against hydroxyls' measured O 1s shifts in eight crystalline hydroxides and oxyhydroxides, r²SCAN's were 14% (0.16 eV) off on average, mostly too small, which passes our bar of 25%. LAK's and HSE06's were 12% off. In amorphous InGaZnO₄, ZnGa₂O₄ and ZnAl₂O₄, seven separations of O 1s from a metal's line, less the same in that metal's own oxide, were 92% (0.23 eV) off in r²SCAN, which misses that bar, though the sources themselves scatter by 0.1 to 0.3 eV. The shifts of metal–metal bonds in GaSe and InSe had the right sign and were 33% too small, but are too few for a test. No shift at a vacancy or a hydride was checked. Sites with no such form, which can be most of them, give no value. Two sites that lead to one form count once, and a quantity is over those that have it in all its methods. The methods share their atoms, so they can agree on a difference that is only the sample's scatter."], "members": [{"member": "In:Ga:Zn = 1:0:0, cooled at 30 K/ps", "note": "Over 29 values, with a standard error of about 0.05. In 3, the form relaxes to another structure in HSE06. In 4, the form lies over another that a wider search found at its site. In 3, the form leaves a lasting rearrangement of the film.", "r²SCAN": 0.27, "LAK": 0.28, "HSE06": 0.28}, {"member": "In:Ga:Zn = 5:0:1, cooled at 30 K/ps", "note": "Over 21 values, with a standard error of about 0.05. In 1, the form lies over another that a wider search found at its site. In 1, the form leaves a lasting rearrangement of the film.", "r²SCAN": 0.12}, {"member": "In:Ga:Zn = 2:0:1, cooled at 30 K/ps", "note": "Over 18 values, with a standard error of about 0.05. In 6, the form leaves a lasting rearrangement of the film. In 3, the form lies over another that a wider search found at its site.", "r²SCAN": 0.08, "LAK": 0.08}, {"member": "In:Ga:Zn = 1:0:1, cooled at 10 K/ps", "note": "Over 14 values, with a standard error of about 0.04. In 7, the form leaves a lasting rearrangement of the film. In 1, the form lies over another that a wider search found at its site.", "r²SCAN": 0.22, "LAK": 0.23, "HSE06": 0.23}, {"member": "In:Ga:Zn = 1:0:2, cooled at 10 K/ps", "note": "Over 6 values, with a standard error of about 0.07. In 1, the form lies over another that a wider search found at its site. In 2, the form leaves a lasting rearrangement of the film.", "LAK": 0.21, "HSE06": 0.21}, {"member": "In:Ga:Zn = 1:0:3, cooled at 30 K/ps", "note": "Over 6 values, with a standard error of about 0.10. In 2, the form leaves a lasting rearrangement of the film. In 1, the form lies over another that a wider search found at its site."}]}, {"quantity": "the mean over a film of the In 3d shift of the nearest metal to an H on metal at charge −1, with the hole, in eV", "methods_and_checks": ["Plane-wave PAW DFT in VASP 6.6.1, with the potentials In_d, Ga_d_GW, Zn, O and H, at 450 eV, in a periodic amorphous cell of about 72 metal atoms, made self-consistent at the one k-point (¼, ¼, ¼). Each run begins with a rough one in PBEsol, which in a charged cell gives a BRMIX warning, as it starts from neutral atoms. Every run is a single point at a structure that r²SCAN relaxed in our DFT code, in a cell that a learned potential had quenched. A defect's structure is a minimum from a search about one site. It needn't be the lowest there, nor its charge the stable one. The cell has one defect for about 100 O, and a uniform background cancels any charge. Its O are matched to the perfect film's by the least movement, which also names any vacant site, and a distance from the defect is from the nearest of that site and its H. r²SCAN and LAK are meta-GGAs, and HSE06 is a screened hybrid. A shift is a core electron's binding energy, as XPS sees it, less its element's mean in the perfect cell. An initial-state shift has no hole, and is that of the depth of r²SCAN's 1s level, for the metals too. A shift with the hole comes from the cost in total energy of taking an electron from one atom's O 1s, In 3d, Ga 2p or Zn 2p shell and out of the cell, while the valence electrons relax, without spin, and the atoms and the other core electrons are held. That cost less the 1s level's depth is set against its mean over eight O, or two atoms of that metal, drawn at random from the perfect cell, and the difference is added to the initial-state shift. A defect's cell is aligned with the perfect one on the levels of the half of the atoms that lie furthest from the defect. The atoms described are any hydroxyl's O, the nearest metal to any H on metal and, where electrons are trapped, the nearby metal or pair of metals whose spheres gain most s electrons in r²SCAN. Beside an H, those must also match the metals that hold the electrons in our DFT code. If that leaves no O or no metal, the most changed one is added, which is that within 4 Å whose 1s level the defect moves most, up or down. In, Ga and Zn count as bonded to O within 2.65, 2.35 and 2.5 Å, and to H within 2.45, 2.2 and 2.25, and H to O within 1.3. An initial-state shift can have the wrong sign beside a defect: in our first 450 or so defects, r²SCAN's hole added 0.4 to 1.0 eV at a hydroxyl, and took 0.3 to 1.0 eV from a metal with trapped electrons, 0.2 ± 0.1 from a hydride's metal and 0.1 ± 0.2 from an O beside a vacancy. Beside a charged defect that was alone, with no free carriers, the shifts would be roughly 0.2 eV higher for each positive charge and lower for each negative one, which can be 100% of them, and that isn't added. The few drawn atoms leave the zero of the shifts with a hole unsure by about 0.04 eV, or 8% of a shift of 0.5 eV. In five defects' cells, a cutoff of 600 eV or four k-points moved r²SCAN's shifts by at most 0.01 eV, or 2% of their mean size. Between gases, such shifts were within about 5% of those of PySCF with all electrons, though each metal had only two or three gases. No larger cell was tried, and no second code has repeated a film. Against hydroxyls' measured O 1s shifts in eight crystalline hydroxides and oxyhydroxides, r²SCAN's were 14% (0.16 eV) off on average, mostly too small, which passes our bar of 25%. LAK's and HSE06's were 12% off. In amorphous InGaZnO₄, ZnGa₂O₄ and ZnAl₂O₄, seven separations of O 1s from a metal's line, less the same in that metal's own oxide, were 92% (0.23 eV) off in r²SCAN, which misses that bar, though the sources themselves scatter by 0.1 to 0.3 eV. The shifts of metal–metal bonds in GaSe and InSe had the right sign and were 33% too small, but are too few for a test. No shift at a vacancy or a hydride was checked. Sites with no such form, which can be most of them, give no value. Two sites that lead to one form count once, and a quantity is over those that have it in all its methods. The methods share their atoms, so they can agree on a difference that is only the sample's scatter."], "members": [{"member": "In:Ga:Zn = 1:0:0, cooled at 30 K/ps", "note": "Over 28 values, with a standard error of about 0.04. In 9, the form leaves a lasting rearrangement of the film. In 28, the form is of a sort that usually isn't the lowest at this charge. In 1, the form lies over another that a wider search found at its site. In 1, the form relaxes to another structure in HSE06."}, {"member": "In:Ga:Zn = 5:0:1, cooled at 30 K/ps", "note": "Over 25 values, with a standard error of about 0.06. In 25, the form is of a sort that usually isn't the lowest at this charge. In 10, the form leaves a lasting rearrangement of the film. In 3, the form lies over another that a wider search found at its site. In 2, the form relaxes to another structure in HSE06.", "r²SCAN": -0.1, "LAK": -0.12}, {"member": "In:Ga:Zn = 2:0:1, cooled at 30 K/ps", "note": "Over 17 values, with a standard error of about 0.04. In 17, the form is of a sort that usually isn't the lowest at this charge. In 2, the form relaxes to another structure in HSE06. In 6, the form leaves a lasting rearrangement of the film.", "r²SCAN": -0.08, "LAK": -0.09, "HSE06": -0.09}, {"member": "In:Ga:Zn = 1:0:1, cooled at 10 K/ps", "note": "Over 11 values, with a standard error of about 0.09. In 11, the form is of a sort that usually isn't the lowest at this charge. In 2, the form leaves a lasting rearrangement of the film. In 1, the form lies over another that a wider search found at its site. In 1, the form relaxes to another structure in HSE06."}, {"member": "In:Ga:Zn = 1:0:2, cooled at 10 K/ps", "note": "Over 4 values, with a standard error of about 0.10. In 4, the form is of a sort that usually isn't the lowest at this charge."}]}, {"quantity": "the mean over a film of the O 1s shift of a hydroxyl's O at charge +1, with the hole, in eV", "methods_and_checks": ["Plane-wave PAW DFT in VASP 6.6.1, with the potentials In_d, Ga_d_GW, Zn, O and H, at 450 eV, in a periodic amorphous cell of about 72 metal atoms, made self-consistent at the one k-point (¼, ¼, ¼). Each run begins with a rough one in PBEsol, which in a charged cell gives a BRMIX warning, as it starts from neutral atoms. Every run is a single point at a structure that r²SCAN relaxed in our DFT code, in a cell that a learned potential had quenched. A defect's structure is a minimum from a search about one site. It needn't be the lowest there, nor its charge the stable one. The cell has one defect for about 100 O, and a uniform background cancels any charge. Its O are matched to the perfect film's by the least movement, which also names any vacant site, and a distance from the defect is from the nearest of that site and its H. r²SCAN and LAK are meta-GGAs, and HSE06 is a screened hybrid. A shift is a core electron's binding energy, as XPS sees it, less its element's mean in the perfect cell. An initial-state shift has no hole, and is that of the depth of r²SCAN's 1s level, for the metals too. A shift with the hole comes from the cost in total energy of taking an electron from one atom's O 1s, In 3d, Ga 2p or Zn 2p shell and out of the cell, while the valence electrons relax, without spin, and the atoms and the other core electrons are held. That cost less the 1s level's depth is set against its mean over eight O, or two atoms of that metal, drawn at random from the perfect cell, and the difference is added to the initial-state shift. A defect's cell is aligned with the perfect one on the levels of the half of the atoms that lie furthest from the defect. The atoms described are any hydroxyl's O, the nearest metal to any H on metal and, where electrons are trapped, the nearby metal or pair of metals whose spheres gain most s electrons in r²SCAN. Beside an H, those must also match the metals that hold the electrons in our DFT code. If that leaves no O or no metal, the most changed one is added, which is that within 4 Å whose 1s level the defect moves most, up or down. In, Ga and Zn count as bonded to O within 2.65, 2.35 and 2.5 Å, and to H within 2.45, 2.2 and 2.25, and H to O within 1.3. An initial-state shift can have the wrong sign beside a defect: in our first 450 or so defects, r²SCAN's hole added 0.4 to 1.0 eV at a hydroxyl, and took 0.3 to 1.0 eV from a metal with trapped electrons, 0.2 ± 0.1 from a hydride's metal and 0.1 ± 0.2 from an O beside a vacancy. Beside a charged defect that was alone, with no free carriers, the shifts would be roughly 0.2 eV higher for each positive charge and lower for each negative one, which can be 100% of them, and that isn't added. The few drawn atoms leave the zero of the shifts with a hole unsure by about 0.04 eV, or 8% of a shift of 0.5 eV. In five defects' cells, a cutoff of 600 eV or four k-points moved r²SCAN's shifts by at most 0.01 eV, or 2% of their mean size. Between gases, such shifts were within about 5% of those of PySCF with all electrons, though each metal had only two or three gases. No larger cell was tried, and no second code has repeated a film. Against hydroxyls' measured O 1s shifts in eight crystalline hydroxides and oxyhydroxides, r²SCAN's were 14% (0.16 eV) off on average, mostly too small, which passes our bar of 25%. LAK's and HSE06's were 12% off. In amorphous InGaZnO₄, ZnGa₂O₄ and ZnAl₂O₄, seven separations of O 1s from a metal's line, less the same in that metal's own oxide, were 92% (0.23 eV) off in r²SCAN, which misses that bar, though the sources themselves scatter by 0.1 to 0.3 eV. The shifts of metal–metal bonds in GaSe and InSe had the right sign and were 33% too small, but are too few for a test. No shift at a vacancy or a hydride was checked. Sites with no such form, which can be most of them, give no value. Two sites that lead to one form count once, and a quantity is over those that have it in all its methods. The methods share their atoms, so they can agree on a difference that is only the sample's scatter."], "members": [{"member": "In:Ga:Zn = 1:0:0, cooled at 30 K/ps", "note": "Over 29 values, with a standard error of about 0.07. In 3, the form relaxes to another structure in HSE06. In 4, the form lies over another that a wider search found at its site. In 3, the form leaves a lasting rearrangement of the film.", "r²SCAN": 1.62, "LAK": 1.78, "HSE06": 1.63}, {"member": "In:Ga:Zn = 5:0:1, cooled at 30 K/ps", "note": "Over 28 values, with a standard error of about 0.06. In 3, the form lies over another that a wider search found at its site. In 2, the form leaves a lasting rearrangement of the film.", "r²SCAN": 1.54, "LAK": 1.69, "HSE06": 1.55}, {"member": "In:Ga:Zn = 2:0:1, cooled at 30 K/ps", "note": "Over 32 values, with a standard error of about 0.06. In 10, the form leaves a lasting rearrangement of the film. In 4, the form lies over another that a wider search found at its site. In 2, the form relaxes to another structure in HSE06.", "r²SCAN": 1.52, "LAK": 1.67, "HSE06": 1.53}, {"member": "In:Ga:Zn = 1:0:1, cooled at 10 K/ps", "note": "Over 28 values, with a standard error of about 0.07. In 11, the form leaves a lasting rearrangement of the film. In 1, the form relaxes to another structure in HSE06. In 1, the form lies over another that a wider search found at its site.", "r²SCAN": 1.51, "LAK": 1.65, "HSE06": 1.53}, {"member": "In:Ga:Zn = 1:0:2, cooled at 10 K/ps", "note": "Over 27 values, with a standard error of about 0.08. In 4, the form lies over another that a wider search found at its site. In 1, the form relaxes to another structure in HSE06. In 5, the form leaves a lasting rearrangement of the film.", "r²SCAN": 1.56, "LAK": 1.71, "HSE06": 1.59}, {"member": "In:Ga:Zn = 1:0:3, cooled at 30 K/ps", "note": "Over 31 values, with a standard error of about 0.08. In 11, the form leaves a lasting rearrangement of the film. In 7, the form lies over another that a wider search found at its site.", "r²SCAN": 1.46, "LAK": 1.6, "HSE06": 1.49}, {"member": "In:Ga:Zn = 1:0:5, cooled at 30 K/ps", "note": "Over 27 values, with a standard error of about 0.08. In 12, the form leaves a lasting rearrangement of the film. In 8, the form lies over another that a wider search found at its site.", "r²SCAN": 1.48, "LAK": 1.63, "HSE06": 1.52}], "agreement": {"all methods": {"on_each_member's_sign": {"agree": 7, "disagree": 0}, "on_each_pair's_order": {"agree": 1, "disagree": 0, "too_close_to_tell": 20}}, "LAK against r²SCAN": {"on_each_member's_sign": {"agree": 7, "disagree": 0}, "on_each_pair's_order": {"agree": 2, "disagree": 0, "too_close_to_tell": 19}, "mean_difference": 0.149, "mean_absolute_difference_as_percent_of_the_mean_size": 9.7, "mean_absolute_difference_in_changes_between_members_as_percent_of_their_mean_size": null}, "HSE06 against r²SCAN": {"on_each_member's_sign": {"agree": 7, "disagree": 0}, "on_each_pair's_order": {"agree": 1, "disagree": 0, "too_close_to_tell": 20}, "mean_difference": 0.0214, "mean_absolute_difference_as_percent_of_the_mean_size": 1.4, "mean_absolute_difference_in_changes_between_members_as_percent_of_their_mean_size": null}}}, {"quantity": "the mean over a film of the O 1s shift of a hydroxyl's O at charge −1 (with two electrons trapped on metals), with the hole, in eV", "methods_and_checks": ["Plane-wave PAW DFT in VASP 6.6.1, with the potentials In_d, Ga_d_GW, Zn, O and H, at 450 eV, in a periodic amorphous cell of about 72 metal atoms, made self-consistent at the one k-point (¼, ¼, ¼). Each run begins with a rough one in PBEsol, which in a charged cell gives a BRMIX warning, as it starts from neutral atoms. Every run is a single point at a structure that r²SCAN relaxed in our DFT code, in a cell that a learned potential had quenched. A defect's structure is a minimum from a search about one site. It needn't be the lowest there, nor its charge the stable one. The cell has one defect for about 100 O, and a uniform background cancels any charge. Its O are matched to the perfect film's by the least movement, which also names any vacant site, and a distance from the defect is from the nearest of that site and its H. r²SCAN and LAK are meta-GGAs, and HSE06 is a screened hybrid. A shift is a core electron's binding energy, as XPS sees it, less its element's mean in the perfect cell. An initial-state shift has no hole, and is that of the depth of r²SCAN's 1s level, for the metals too. A shift with the hole comes from the cost in total energy of taking an electron from one atom's O 1s, In 3d, Ga 2p or Zn 2p shell and out of the cell, while the valence electrons relax, without spin, and the atoms and the other core electrons are held. That cost less the 1s level's depth is set against its mean over eight O, or two atoms of that metal, drawn at random from the perfect cell, and the difference is added to the initial-state shift. A defect's cell is aligned with the perfect one on the levels of the half of the atoms that lie furthest from the defect. The atoms described are any hydroxyl's O, the nearest metal to any H on metal and, where electrons are trapped, the nearby metal or pair of metals whose spheres gain most s electrons in r²SCAN. Beside an H, those must also match the metals that hold the electrons in our DFT code. If that leaves no O or no metal, the most changed one is added, which is that within 4 Å whose 1s level the defect moves most, up or down. In, Ga and Zn count as bonded to O within 2.65, 2.35 and 2.5 Å, and to H within 2.45, 2.2 and 2.25, and H to O within 1.3. An initial-state shift can have the wrong sign beside a defect: in our first 450 or so defects, r²SCAN's hole added 0.4 to 1.0 eV at a hydroxyl, and took 0.3 to 1.0 eV from a metal with trapped electrons, 0.2 ± 0.1 from a hydride's metal and 0.1 ± 0.2 from an O beside a vacancy. Beside a charged defect that was alone, with no free carriers, the shifts would be roughly 0.2 eV higher for each positive charge and lower for each negative one, which can be 100% of them, and that isn't added. The few drawn atoms leave the zero of the shifts with a hole unsure by about 0.04 eV, or 8% of a shift of 0.5 eV. In five defects' cells, a cutoff of 600 eV or four k-points moved r²SCAN's shifts by at most 0.01 eV, or 2% of their mean size. Between gases, such shifts were within about 5% of those of PySCF with all electrons, though each metal had only two or three gases. No larger cell was tried, and no second code has repeated a film. Against hydroxyls' measured O 1s shifts in eight crystalline hydroxides and oxyhydroxides, r²SCAN's were 14% (0.16 eV) off on average, mostly too small, which passes our bar of 25%. LAK's and HSE06's were 12% off. In amorphous InGaZnO₄, ZnGa₂O₄ and ZnAl₂O₄, seven separations of O 1s from a metal's line, less the same in that metal's own oxide, were 92% (0.23 eV) off in r²SCAN, which misses that bar, though the sources themselves scatter by 0.1 to 0.3 eV. The shifts of metal–metal bonds in GaSe and InSe had the right sign and were 33% too small, but are too few for a test. No shift at a vacancy or a hydride was checked. Sites with no such form, which can be most of them, give no value. Two sites that lead to one form count once, and a quantity is over those that have it in all its methods. The methods share their atoms, so they can agree on a difference that is only the sample's scatter."], "members": [{"member": "In:Ga:Zn = 1:0:0, cooled at 30 K/ps", "note": "Over 35 values, with a standard error of about 0.06. In 28, the form is shallow in r²SCAN, and may ionise in a larger cell. In 26, the form leaves a lasting rearrangement of the film. In 35, the form is of a sort that in HSE06 is almost never as stable as charge +1, except in Ga-rich films with no In. In 4, the form relaxes to another structure in HSE06. In 11, the form lies over another that a wider search found at its site.", "r²SCAN": 1.23, "LAK": 1.35, "HSE06": 1.2}, {"member": "In:Ga:Zn = 5:0:1, cooled at 30 K/ps", "note": "Over 29 values, with a standard error of about 0.08. In 25, the form is shallow in r²SCAN, and may ionise in a larger cell. In 21, the form leaves a lasting rearrangement of the film. In 29, the form is of a sort that in HSE06 is almost never as stable as charge +1, except in Ga-rich films with no In. In 3, the form lies over another that a wider search found at its site. In 4, the form relaxes to another structure in HSE06.", "r²SCAN": 1.13, "LAK": 1.24, "HSE06": 1.1}, {"member": "In:Ga:Zn = 2:0:1, cooled at 30 K/ps", "note": "Over 33 values, with a standard error of about 0.06. In 18, the form leaves a lasting rearrangement of the film. In 33, the form is of a sort that in HSE06 is almost never as stable as charge +1, except in Ga-rich films with no In. In 28, the form is shallow in r²SCAN, and may ionise in a larger cell. In 8, the form lies over another that a wider search found at its site. In 4, the form relaxes to another structure in HSE06.", "r²SCAN": 1.13, "LAK": 1.24, "HSE06": 1.1}, {"member": "In:Ga:Zn = 1:0:1, cooled at 10 K/ps", "note": "Over 30 values, with a standard error of about 0.08. In 16, the form leaves a lasting rearrangement of the film. In 30, the form is of a sort that in HSE06 is almost never as stable as charge +1, except in Ga-rich films with no In. In 24, the form is shallow in r²SCAN, and may ionise in a larger cell. In 6, the form lies over another that a wider search found at its site. In 1, the form relaxes to another structure in HSE06.", "r²SCAN": 1.06, "LAK": 1.18, "HSE06": 1.04}, {"member": "In:Ga:Zn = 1:0:2, cooled at 10 K/ps", "note": "Over 29 values, with a standard error of about 0.08. In 24, the form is shallow in r²SCAN, and may ionise in a larger cell. In 7, the form lies over another that a wider search found at its site. In 29, the form is of a sort that in HSE06 is almost never as stable as charge +1, except in Ga-rich films with no In. In 17, the form leaves a lasting rearrangement of the film.", "r²SCAN": 1.31, "LAK": 1.43, "HSE06": 1.3}, {"member": "In:Ga:Zn = 1:0:3, cooled at 30 K/ps", "note": "Over 29 values, with a standard error of about 0.08. In 28, the form is shallow in r²SCAN, and may ionise in a larger cell. In 15, the form leaves a lasting rearrangement of the film. In 29, the form is of a sort that in HSE06 is almost never as stable as charge +1, except in Ga-rich films with no In. In 4, the form lies over another that a wider search found at its site.", "r²SCAN": 1.03, "LAK": 1.13, "HSE06": 1.0}, {"member": "In:Ga:Zn = 1:0:5, cooled at 30 K/ps", "note": "Over 24 values, with a standard error of about 0.10. In 24, the form is of a sort that in HSE06 is almost never as stable as charge +1, except in Ga-rich films with no In. In 19, the form is shallow in r²SCAN, and may ionise in a larger cell. In 11, the form leaves a lasting rearrangement of the film. In 5, the form lies over another that a wider search found at its site.", "r²SCAN": 1.11, "LAK": 1.23, "HSE06": 1.1}], "agreement": {"margin": 0.15, "all methods": {"on_each_member's_sign": {"agree": 7, "disagree": 0}, "on_each_pair's_order": {"agree": 7, "disagree": 0, "too_close_to_tell": 14}}, "LAK against r²SCAN": {"on_each_member's_sign": {"agree": 7, "disagree": 0}, "on_each_pair's_order": {"agree": 7, "disagree": 0, "too_close_to_tell": 14}, "mean_difference": 0.114, "mean_absolute_difference_in_changes_between_members_as_percent_of_their_mean_size": null}, "HSE06 against r²SCAN": {"on_each_member's_sign": {"agree": 7, "disagree": 0}, "on_each_pair's_order": {"agree": 7, "disagree": 0, "too_close_to_tell": 14}, "mean_difference": -0.0229, "mean_absolute_difference_as_percent_of_the_mean_size": 2.0, "mean_absolute_difference_in_changes_between_members_as_percent_of_their_mean_size": null}}}, {"quantity": "the mean over a film of the O 1s shift of the most changed O within 4 Å at charge −1, with the hole, in eV", "methods_and_checks": ["Plane-wave PAW DFT in VASP 6.6.1, with the potentials In_d, Ga_d_GW, Zn, O and H, at 450 eV, in a periodic amorphous cell of about 72 metal atoms, made self-consistent at the one k-point (¼, ¼, ¼). Each run begins with a rough one in PBEsol, which in a charged cell gives a BRMIX warning, as it starts from neutral atoms. Every run is a single point at a structure that r²SCAN relaxed in our DFT code, in a cell that a learned potential had quenched. A defect's structure is a minimum from a search about one site. It needn't be the lowest there, nor its charge the stable one. The cell has one defect for about 100 O, and a uniform background cancels any charge. Its O are matched to the perfect film's by the least movement, which also names any vacant site, and a distance from the defect is from the nearest of that site and its H. r²SCAN and LAK are meta-GGAs, and HSE06 is a screened hybrid. A shift is a core electron's binding energy, as XPS sees it, less its element's mean in the perfect cell. An initial-state shift has no hole, and is that of the depth of r²SCAN's 1s level, for the metals too. A shift with the hole comes from the cost in total energy of taking an electron from one atom's O 1s, In 3d, Ga 2p or Zn 2p shell and out of the cell, while the valence electrons relax, without spin, and the atoms and the other core electrons are held. That cost less the 1s level's depth is set against its mean over eight O, or two atoms of that metal, drawn at random from the perfect cell, and the difference is added to the initial-state shift. A defect's cell is aligned with the perfect one on the levels of the half of the atoms that lie furthest from the defect. The atoms described are any hydroxyl's O, the nearest metal to any H on metal and, where electrons are trapped, the nearby metal or pair of metals whose spheres gain most s electrons in r²SCAN. Beside an H, those must also match the metals that hold the electrons in our DFT code. If that leaves no O or no metal, the most changed one is added, which is that within 4 Å whose 1s level the defect moves most, up or down. In, Ga and Zn count as bonded to O within 2.65, 2.35 and 2.5 Å, and to H within 2.45, 2.2 and 2.25, and H to O within 1.3. An initial-state shift can have the wrong sign beside a defect: in our first 450 or so defects, r²SCAN's hole added 0.4 to 1.0 eV at a hydroxyl, and took 0.3 to 1.0 eV from a metal with trapped electrons, 0.2 ± 0.1 from a hydride's metal and 0.1 ± 0.2 from an O beside a vacancy. Beside a charged defect that was alone, with no free carriers, the shifts would be roughly 0.2 eV higher for each positive charge and lower for each negative one, which can be 100% of them, and that isn't added. The few drawn atoms leave the zero of the shifts with a hole unsure by about 0.04 eV, or 8% of a shift of 0.5 eV. In five defects' cells, a cutoff of 600 eV or four k-points moved r²SCAN's shifts by at most 0.01 eV, or 2% of their mean size. Between gases, such shifts were within about 5% of those of PySCF with all electrons, though each metal had only two or three gases. No larger cell was tried, and no second code has repeated a film. Against hydroxyls' measured O 1s shifts in eight crystalline hydroxides and oxyhydroxides, r²SCAN's were 14% (0.16 eV) off on average, mostly too small, which passes our bar of 25%. LAK's and HSE06's were 12% off. In amorphous InGaZnO₄, ZnGa₂O₄ and ZnAl₂O₄, seven separations of O 1s from a metal's line, less the same in that metal's own oxide, were 92% (0.23 eV) off in r²SCAN, which misses that bar, though the sources themselves scatter by 0.1 to 0.3 eV. The shifts of metal–metal bonds in GaSe and InSe had the right sign and were 33% too small, but are too few for a test. No shift at a vacancy or a hydride was checked. Sites with no such form, which can be most of them, give no value. Two sites that lead to one form count once, and a quantity is over those that have it in all its methods. The methods share their atoms, so they can agree on a difference that is only the sample's scatter."], "members": [{"member": "In:Ga:Zn = 1:0:0, cooled at 30 K/ps", "note": "Over 28 values, with a standard error of about 0.06. In 9, the form leaves a lasting rearrangement of the film. In 28, the form is of a sort that usually isn't the lowest at this charge. In 1, the form lies over another that a wider search found at its site. In 1, the form relaxes to another structure in HSE06.", "r²SCAN": -0.3}, {"member": "In:Ga:Zn = 5:0:1, cooled at 30 K/ps", "note": "Over 30 values, with a standard error of about 0.06. In 30, the form is of a sort that usually isn't the lowest at this charge. In 11, the form leaves a lasting rearrangement of the film. In 3, the form lies over another that a wider search found at its site. In 2, the form relaxes to another structure in HSE06.", "r²SCAN": -0.28, "LAK": -0.29, "HSE06": -0.3}, {"member": "In:Ga:Zn = 2:0:1, cooled at 30 K/ps", "note": "Over 33 values, with a standard error of about 0.07. In 33, the form is of a sort that usually isn't the lowest at this charge. In 1, the form lies over another that a wider search found at its site. In 2, the form relaxes to another structure in HSE06. In 10, the form leaves a lasting rearrangement of the film. In 1, the form is shallow in r²SCAN, and may ionise in a larger cell.", "LAK": -0.33, "HSE06": -0.35}, {"member": "In:Ga:Zn = 1:0:1, cooled at 10 K/ps", "note": "Over 29 values, with a standard error of about 0.06. In 29, the form is of a sort that usually isn't the lowest at this charge. In 11, the form leaves a lasting rearrangement of the film. In 1, the form is shallow in r²SCAN, and may ionise in a larger cell. In 1, the form lies over another that a wider search found at its site. In 1, the form relaxes to another structure in HSE06.", "r²SCAN": -0.35, "LAK": -0.35, "HSE06": -0.37}, {"member": "In:Ga:Zn = 1:0:2, cooled at 10 K/ps", "note": "Over 28 values, with a standard error of about 0.07. In 8, the form leaves a lasting rearrangement of the film. In 28, the form is of a sort that usually isn't the lowest at this charge. In 2, the form is shallow in r²SCAN, and may ionise in a larger cell. In 2, the form relaxes to another structure in HSE06.", "r²SCAN": -0.29, "LAK": -0.3, "HSE06": -0.3}, {"member": "In:Ga:Zn = 1:0:3, cooled at 30 K/ps", "note": "Over 28 values, with a standard error of about 0.06. In 28, the form is of a sort that usually isn't the lowest at this charge. In 9, the form leaves a lasting rearrangement of the film. In 1, the form is shallow in r²SCAN, and may ionise in a larger cell. In 1, the form relaxes to another structure in HSE06.", "r²SCAN": -0.38, "LAK": -0.4, "HSE06": -0.4}, {"member": "In:Ga:Zn = 1:0:5, cooled at 30 K/ps", "note": "Over 24 values, with a standard error of about 0.08. In 24, the form is of a sort that usually isn't the lowest at this charge. In 1, the form lies over another that a wider search found at its site. In 6, the form leaves a lasting rearrangement of the film. In 1, the form relaxes to another structure in HSE06."}]}, {"quantity": "the mean over a film of the change from the perfect film in the mean initial-state shift of the O other than a hydroxyl's within 4 Å of the defect at charge +1, in eV", "methods_and_checks": ["Plane-wave PAW DFT in VASP 6.6.1, with the potentials In_d, Ga_d_GW, Zn, O and H, at 450 eV, in a periodic amorphous cell of about 72 metal atoms, made self-consistent at the one k-point (¼, ¼, ¼). Each run begins with a rough one in PBEsol, which in a charged cell gives a BRMIX warning, as it starts from neutral atoms. Every run is a single point at a structure that r²SCAN relaxed in our DFT code, in a cell that a learned potential had quenched. A defect's structure is a minimum from a search about one site. It needn't be the lowest there, nor its charge the stable one. The cell has one defect for about 100 O, and a uniform background cancels any charge. Its O are matched to the perfect film's by the least movement, which also names any vacant site, and a distance from the defect is from the nearest of that site and its H. r²SCAN and LAK are meta-GGAs, and HSE06 is a screened hybrid. A shift is a core electron's binding energy, as XPS sees it, less its element's mean in the perfect cell. An initial-state shift has no hole, and is that of the depth of r²SCAN's 1s level, for the metals too. A shift with the hole comes from the cost in total energy of taking an electron from one atom's O 1s, In 3d, Ga 2p or Zn 2p shell and out of the cell, while the valence electrons relax, without spin, and the atoms and the other core electrons are held. That cost less the 1s level's depth is set against its mean over eight O, or two atoms of that metal, drawn at random from the perfect cell, and the difference is added to the initial-state shift. A defect's cell is aligned with the perfect one on the levels of the half of the atoms that lie furthest from the defect. The atoms described are any hydroxyl's O, the nearest metal to any H on metal and, where electrons are trapped, the nearby metal or pair of metals whose spheres gain most s electrons in r²SCAN. Beside an H, those must also match the metals that hold the electrons in our DFT code. If that leaves no O or no metal, the most changed one is added, which is that within 4 Å whose 1s level the defect moves most, up or down. In, Ga and Zn count as bonded to O within 2.65, 2.35 and 2.5 Å, and to H within 2.45, 2.2 and 2.25, and H to O within 1.3. An initial-state shift can have the wrong sign beside a defect: in our first 450 or so defects, r²SCAN's hole added 0.4 to 1.0 eV at a hydroxyl, and took 0.3 to 1.0 eV from a metal with trapped electrons, 0.2 ± 0.1 from a hydride's metal and 0.1 ± 0.2 from an O beside a vacancy. Beside a charged defect that was alone, with no free carriers, the shifts would be roughly 0.2 eV higher for each positive charge and lower for each negative one, which can be 100% of them, and that isn't added. The few drawn atoms leave the zero of the shifts with a hole unsure by about 0.04 eV, or 8% of a shift of 0.5 eV. In five defects' cells, a cutoff of 600 eV or four k-points moved r²SCAN's shifts by at most 0.01 eV, or 2% of their mean size. Between gases, such shifts were within about 5% of those of PySCF with all electrons, though each metal had only two or three gases. No larger cell was tried, and no second code has repeated a film. Against hydroxyls' measured O 1s shifts in eight crystalline hydroxides and oxyhydroxides, r²SCAN's were 14% (0.16 eV) off on average, mostly too small, which passes our bar of 25%. LAK's and HSE06's were 12% off. In amorphous InGaZnO₄, ZnGa₂O₄ and ZnAl₂O₄, seven separations of O 1s from a metal's line, less the same in that metal's own oxide, were 92% (0.23 eV) off in r²SCAN, which misses that bar, though the sources themselves scatter by 0.1 to 0.3 eV. The shifts of metal–metal bonds in GaSe and InSe had the right sign and were 33% too small, but are too few for a test. No shift at a vacancy or a hydride was checked. Sites with no such form, which can be most of them, give no value. Two sites that lead to one form count once, and a quantity is over those that have it in all its methods. The methods share their atoms, so they can agree on a difference that is only the sample's scatter."], "members": [{"member": "In:Ga:Zn = 1:0:0, cooled at 30 K/ps", "note": "Over 29 values, with a standard error of about 0.01. In 3, the form relaxes to another structure in HSE06. In 4, the form lies over another that a wider search found at its site. In 3, the form leaves a lasting rearrangement of the film.", "r²SCAN": 0.09}, {"member": "In:Ga:Zn = 5:0:1, cooled at 30 K/ps", "note": "Over 28 values, with a standard error of about 0.01. In 3, the form lies over another that a wider search found at its site. In 2, the form leaves a lasting rearrangement of the film.", "r²SCAN": 0.07}, {"member": "In:Ga:Zn = 2:0:1, cooled at 30 K/ps", "note": "Over 32 values, with a standard error of about 0.01. In 10, the form leaves a lasting rearrangement of the film. In 4, the form lies over another that a wider search found at its site. In 2, the form relaxes to another structure in HSE06.", "r²SCAN": 0.06}, {"member": "In:Ga:Zn = 1:0:1, cooled at 10 K/ps", "note": "Over 28 values, with a standard error of about 0.01. In 11, the form leaves a lasting rearrangement of the film. In 1, the form relaxes to another structure in HSE06. In 1, the form lies over another that a wider search found at its site.", "r²SCAN": 0.07}, {"member": "In:Ga:Zn = 1:0:2, cooled at 10 K/ps", "note": "Over 27 values, with a standard error of about 0.02. In 4, the form lies over another that a wider search found at its site. In 1, the form relaxes to another structure in HSE06. In 5, the form leaves a lasting rearrangement of the film.", "r²SCAN": 0.08}, {"member": "In:Ga:Zn = 1:0:3, cooled at 30 K/ps", "note": "Over 31 values, with a standard error of about 0.01. In 11, the form leaves a lasting rearrangement of the film. In 7, the form lies over another that a wider search found at its site.", "r²SCAN": 0.08}, {"member": "In:Ga:Zn = 1:0:5, cooled at 30 K/ps", "note": "Over 27 values, with a standard error of about 0.02. In 12, the form leaves a lasting rearrangement of the film. In 8, the form lies over another that a wider search found at its site.", "r²SCAN": 0.06}]}, {"quantity": "the mean over a film of the change from the perfect film in the mean initial-state shift of the O other than a hydroxyl's within 4 Å of the defect at charge −1 (with two electrons trapped on metals), in eV", "methods_and_checks": ["Plane-wave PAW DFT in VASP 6.6.1, with the potentials In_d, Ga_d_GW, Zn, O and H, at 450 eV, in a periodic amorphous cell of about 72 metal atoms, made self-consistent at the one k-point (¼, ¼, ¼). Each run begins with a rough one in PBEsol, which in a charged cell gives a BRMIX warning, as it starts from neutral atoms. Every run is a single point at a structure that r²SCAN relaxed in our DFT code, in a cell that a learned potential had quenched. A defect's structure is a minimum from a search about one site. It needn't be the lowest there, nor its charge the stable one. The cell has one defect for about 100 O, and a uniform background cancels any charge. Its O are matched to the perfect film's by the least movement, which also names any vacant site, and a distance from the defect is from the nearest of that site and its H. r²SCAN and LAK are meta-GGAs, and HSE06 is a screened hybrid. A shift is a core electron's binding energy, as XPS sees it, less its element's mean in the perfect cell. An initial-state shift has no hole, and is that of the depth of r²SCAN's 1s level, for the metals too. A shift with the hole comes from the cost in total energy of taking an electron from one atom's O 1s, In 3d, Ga 2p or Zn 2p shell and out of the cell, while the valence electrons relax, without spin, and the atoms and the other core electrons are held. That cost less the 1s level's depth is set against its mean over eight O, or two atoms of that metal, drawn at random from the perfect cell, and the difference is added to the initial-state shift. A defect's cell is aligned with the perfect one on the levels of the half of the atoms that lie furthest from the defect. The atoms described are any hydroxyl's O, the nearest metal to any H on metal and, where electrons are trapped, the nearby metal or pair of metals whose spheres gain most s electrons in r²SCAN. Beside an H, those must also match the metals that hold the electrons in our DFT code. If that leaves no O or no metal, the most changed one is added, which is that within 4 Å whose 1s level the defect moves most, up or down. In, Ga and Zn count as bonded to O within 2.65, 2.35 and 2.5 Å, and to H within 2.45, 2.2 and 2.25, and H to O within 1.3. An initial-state shift can have the wrong sign beside a defect: in our first 450 or so defects, r²SCAN's hole added 0.4 to 1.0 eV at a hydroxyl, and took 0.3 to 1.0 eV from a metal with trapped electrons, 0.2 ± 0.1 from a hydride's metal and 0.1 ± 0.2 from an O beside a vacancy. Beside a charged defect that was alone, with no free carriers, the shifts would be roughly 0.2 eV higher for each positive charge and lower for each negative one, which can be 100% of them, and that isn't added. The few drawn atoms leave the zero of the shifts with a hole unsure by about 0.04 eV, or 8% of a shift of 0.5 eV. In five defects' cells, a cutoff of 600 eV or four k-points moved r²SCAN's shifts by at most 0.01 eV, or 2% of their mean size. Between gases, such shifts were within about 5% of those of PySCF with all electrons, though each metal had only two or three gases. No larger cell was tried, and no second code has repeated a film. Against hydroxyls' measured O 1s shifts in eight crystalline hydroxides and oxyhydroxides, r²SCAN's were 14% (0.16 eV) off on average, mostly too small, which passes our bar of 25%. LAK's and HSE06's were 12% off. In amorphous InGaZnO₄, ZnGa₂O₄ and ZnAl₂O₄, seven separations of O 1s from a metal's line, less the same in that metal's own oxide, were 92% (0.23 eV) off in r²SCAN, which misses that bar, though the sources themselves scatter by 0.1 to 0.3 eV. The shifts of metal–metal bonds in GaSe and InSe had the right sign and were 33% too small, but are too few for a test. No shift at a vacancy or a hydride was checked. Sites with no such form, which can be most of them, give no value. Two sites that lead to one form count once, and a quantity is over those that have it in all its methods. The methods share their atoms, so they can agree on a difference that is only the sample's scatter."], "members": [{"member": "In:Ga:Zn = 1:0:0, cooled at 30 K/ps", "note": "Over 35 values, with a standard error of about 0.02. In 28, the form is shallow in r²SCAN, and may ionise in a larger cell. In 26, the form leaves a lasting rearrangement of the film. In 35, the form is of a sort that in HSE06 is almost never as stable as charge +1, except in Ga-rich films with no In. In 4, the form relaxes to another structure in HSE06. In 11, the form lies over another that a wider search found at its site.", "r²SCAN": -0.03}, {"member": "In:Ga:Zn = 5:0:1, cooled at 30 K/ps", "note": "Over 29 values, with a standard error of about 0.02. In 25, the form is shallow in r²SCAN, and may ionise in a larger cell. In 21, the form leaves a lasting rearrangement of the film. In 29, the form is of a sort that in HSE06 is almost never as stable as charge +1, except in Ga-rich films with no In. In 3, the form lies over another that a wider search found at its site. In 4, the form relaxes to another structure in HSE06.", "r²SCAN": -0.03}, {"member": "In:Ga:Zn = 2:0:1, cooled at 30 K/ps", "note": "Over 33 values, with a standard error of about 0.02. In 18, the form leaves a lasting rearrangement of the film. In 33, the form is of a sort that in HSE06 is almost never as stable as charge +1, except in Ga-rich films with no In. In 28, the form is shallow in r²SCAN, and may ionise in a larger cell. In 8, the form lies over another that a wider search found at its site. In 4, the form relaxes to another structure in HSE06.", "r²SCAN": -0.02}, {"member": "In:Ga:Zn = 1:0:1, cooled at 10 K/ps", "note": "Over 30 values, with a standard error of about 0.02. In 16, the form leaves a lasting rearrangement of the film. In 30, the form is of a sort that in HSE06 is almost never as stable as charge +1, except in Ga-rich films with no In. In 24, the form is shallow in r²SCAN, and may ionise in a larger cell. In 6, the form lies over another that a wider search found at its site. In 1, the form relaxes to another structure in HSE06.", "r²SCAN": -0.06}, {"member": "In:Ga:Zn = 1:0:2, cooled at 10 K/ps", "note": "Over 29 values, with a standard error of about 0.02. In 24, the form is shallow in r²SCAN, and may ionise in a larger cell. In 7, the form lies over another that a wider search found at its site. In 29, the form is of a sort that in HSE06 is almost never as stable as charge +1, except in Ga-rich films with no In. In 17, the form leaves a lasting rearrangement of the film.", "r²SCAN": -0.04}, {"member": "In:Ga:Zn = 1:0:3, cooled at 30 K/ps", "note": "Over 29 values, with a standard error of about 0.02. In 28, the form is shallow in r²SCAN, and may ionise in a larger cell. In 15, the form leaves a lasting rearrangement of the film. In 29, the form is of a sort that in HSE06 is almost never as stable as charge +1, except in Ga-rich films with no In. In 4, the form lies over another that a wider search found at its site.", "r²SCAN": -0.07}, {"member": "In:Ga:Zn = 1:0:5, cooled at 30 K/ps", "note": "Over 24 values, with a standard error of about 0.02. In 24, the form is of a sort that in HSE06 is almost never as stable as charge +1, except in Ga-rich films with no In. In 19, the form is shallow in r²SCAN, and may ionise in a larger cell. In 11, the form leaves a lasting rearrangement of the film. In 5, the form lies over another that a wider search found at its site.", "r²SCAN": -0.04}]}, {"quantity": "the mean over a film of the change from the perfect film in the mean initial-state shift of the O within 4 Å of the defect at charge −1, in eV", "methods_and_checks": ["Plane-wave PAW DFT in VASP 6.6.1, with the potentials In_d, Ga_d_GW, Zn, O and H, at 450 eV, in a periodic amorphous cell of about 72 metal atoms, made self-consistent at the one k-point (¼, ¼, ¼). Each run begins with a rough one in PBEsol, which in a charged cell gives a BRMIX warning, as it starts from neutral atoms. Every run is a single point at a structure that r²SCAN relaxed in our DFT code, in a cell that a learned potential had quenched. A defect's structure is a minimum from a search about one site. It needn't be the lowest there, nor its charge the stable one. The cell has one defect for about 100 O, and a uniform background cancels any charge. Its O are matched to the perfect film's by the least movement, which also names any vacant site, and a distance from the defect is from the nearest of that site and its H. r²SCAN and LAK are meta-GGAs, and HSE06 is a screened hybrid. A shift is a core electron's binding energy, as XPS sees it, less its element's mean in the perfect cell. An initial-state shift has no hole, and is that of the depth of r²SCAN's 1s level, for the metals too. A shift with the hole comes from the cost in total energy of taking an electron from one atom's O 1s, In 3d, Ga 2p or Zn 2p shell and out of the cell, while the valence electrons relax, without spin, and the atoms and the other core electrons are held. That cost less the 1s level's depth is set against its mean over eight O, or two atoms of that metal, drawn at random from the perfect cell, and the difference is added to the initial-state shift. A defect's cell is aligned with the perfect one on the levels of the half of the atoms that lie furthest from the defect. The atoms described are any hydroxyl's O, the nearest metal to any H on metal and, where electrons are trapped, the nearby metal or pair of metals whose spheres gain most s electrons in r²SCAN. Beside an H, those must also match the metals that hold the electrons in our DFT code. If that leaves no O or no metal, the most changed one is added, which is that within 4 Å whose 1s level the defect moves most, up or down. In, Ga and Zn count as bonded to O within 2.65, 2.35 and 2.5 Å, and to H within 2.45, 2.2 and 2.25, and H to O within 1.3. An initial-state shift can have the wrong sign beside a defect: in our first 450 or so defects, r²SCAN's hole added 0.4 to 1.0 eV at a hydroxyl, and took 0.3 to 1.0 eV from a metal with trapped electrons, 0.2 ± 0.1 from a hydride's metal and 0.1 ± 0.2 from an O beside a vacancy. Beside a charged defect that was alone, with no free carriers, the shifts would be roughly 0.2 eV higher for each positive charge and lower for each negative one, which can be 100% of them, and that isn't added. The few drawn atoms leave the zero of the shifts with a hole unsure by about 0.04 eV, or 8% of a shift of 0.5 eV. In five defects' cells, a cutoff of 600 eV or four k-points moved r²SCAN's shifts by at most 0.01 eV, or 2% of their mean size. Between gases, such shifts were within about 5% of those of PySCF with all electrons, though each metal had only two or three gases. No larger cell was tried, and no second code has repeated a film. Against hydroxyls' measured O 1s shifts in eight crystalline hydroxides and oxyhydroxides, r²SCAN's were 14% (0.16 eV) off on average, mostly too small, which passes our bar of 25%. LAK's and HSE06's were 12% off. In amorphous InGaZnO₄, ZnGa₂O₄ and ZnAl₂O₄, seven separations of O 1s from a metal's line, less the same in that metal's own oxide, were 92% (0.23 eV) off in r²SCAN, which misses that bar, though the sources themselves scatter by 0.1 to 0.3 eV. The shifts of metal–metal bonds in GaSe and InSe had the right sign and were 33% too small, but are too few for a test. No shift at a vacancy or a hydride was checked. Sites with no such form, which can be most of them, give no value. Two sites that lead to one form count once, and a quantity is over those that have it in all its methods. The methods share their atoms, so they can agree on a difference that is only the sample's scatter."], "members": [{"member": "In:Ga:Zn = 1:0:0, cooled at 30 K/ps", "note": "Over 28 values, with a standard error of about 0.01. In 9, the form leaves a lasting rearrangement of the film. In 28, the form is of a sort that usually isn't the lowest at this charge. In 1, the form lies over another that a wider search found at its site. In 1, the form relaxes to another structure in HSE06.", "r²SCAN": -0.09}, {"member": "In:Ga:Zn = 5:0:1, cooled at 30 K/ps", "note": "Over 30 values, with a standard error of about 0.02. In 30, the form is of a sort that usually isn't the lowest at this charge. In 11, the form leaves a lasting rearrangement of the film. In 3, the form lies over another that a wider search found at its site. In 2, the form relaxes to another structure in HSE06.", "r²SCAN": -0.08}, {"member": "In:Ga:Zn = 2:0:1, cooled at 30 K/ps", "note": "Over 33 values, with a standard error of about 0.01. In 33, the form is of a sort that usually isn't the lowest at this charge. In 1, the form lies over another that a wider search found at its site. In 2, the form relaxes to another structure in HSE06. In 10, the form leaves a lasting rearrangement of the film. In 1, the form is shallow in r²SCAN, and may ionise in a larger cell.", "r²SCAN": -0.06}, {"member": "In:Ga:Zn = 1:0:1, cooled at 10 K/ps", "note": "Over 29 values, with a standard error of about 0.02. In 29, the form is of a sort that usually isn't the lowest at this charge. In 11, the form leaves a lasting rearrangement of the film. In 1, the form is shallow in r²SCAN, and may ionise in a larger cell. In 1, the form lies over another that a wider search found at its site. In 1, the form relaxes to another structure in HSE06.", "r²SCAN": -0.09}, {"member": "In:Ga:Zn = 1:0:2, cooled at 10 K/ps", "note": "Over 28 values, with a standard error of about 0.02. In 8, the form leaves a lasting rearrangement of the film. In 28, the form is of a sort that usually isn't the lowest at this charge. In 2, the form is shallow in r²SCAN, and may ionise in a larger cell. In 2, the form relaxes to another structure in HSE06."}, {"member": "In:Ga:Zn = 1:0:3, cooled at 30 K/ps", "note": "Over 28 values, with a standard error of about 0.01. In 28, the form is of a sort that usually isn't the lowest at this charge. In 9, the form leaves a lasting rearrangement of the film. In 1, the form is shallow in r²SCAN, and may ionise in a larger cell. In 1, the form relaxes to another structure in HSE06.", "r²SCAN": -0.1}, {"member": "In:Ga:Zn = 1:0:5, cooled at 30 K/ps", "note": "Over 24 values, with a standard error of about 0.02. In 24, the form is of a sort that usually isn't the lowest at this charge. In 1, the form lies over another that a wider search found at its site. In 6, the form leaves a lasting rearrangement of the film. In 1, the form relaxes to another structure in HSE06.", "r²SCAN": -0.08}]}, {"quantity": "the mean over a film of the change from the perfect film in the number of the cell's O other than a hydroxyl's with an initial-state shift of over +0.8 eV at charge +1", "methods_and_checks": ["Plane-wave PAW DFT in VASP 6.6.1, with the potentials In_d, Ga_d_GW, Zn, O and H, at 450 eV, in a periodic amorphous cell of about 72 metal atoms, made self-consistent at the one k-point (¼, ¼, ¼). Each run begins with a rough one in PBEsol, which in a charged cell gives a BRMIX warning, as it starts from neutral atoms. Every run is a single point at a structure that r²SCAN relaxed in our DFT code, in a cell that a learned potential had quenched. A defect's structure is a minimum from a search about one site. It needn't be the lowest there, nor its charge the stable one. The cell has one defect for about 100 O, and a uniform background cancels any charge. Its O are matched to the perfect film's by the least movement, which also names any vacant site, and a distance from the defect is from the nearest of that site and its H. r²SCAN and LAK are meta-GGAs, and HSE06 is a screened hybrid. A shift is a core electron's binding energy, as XPS sees it, less its element's mean in the perfect cell. An initial-state shift has no hole, and is that of the depth of r²SCAN's 1s level, for the metals too. A shift with the hole comes from the cost in total energy of taking an electron from one atom's O 1s, In 3d, Ga 2p or Zn 2p shell and out of the cell, while the valence electrons relax, without spin, and the atoms and the other core electrons are held. That cost less the 1s level's depth is set against its mean over eight O, or two atoms of that metal, drawn at random from the perfect cell, and the difference is added to the initial-state shift. A defect's cell is aligned with the perfect one on the levels of the half of the atoms that lie furthest from the defect. The atoms described are any hydroxyl's O, the nearest metal to any H on metal and, where electrons are trapped, the nearby metal or pair of metals whose spheres gain most s electrons in r²SCAN. Beside an H, those must also match the metals that hold the electrons in our DFT code. If that leaves no O or no metal, the most changed one is added, which is that within 4 Å whose 1s level the defect moves most, up or down. In, Ga and Zn count as bonded to O within 2.65, 2.35 and 2.5 Å, and to H within 2.45, 2.2 and 2.25, and H to O within 1.3. An initial-state shift can have the wrong sign beside a defect: in our first 450 or so defects, r²SCAN's hole added 0.4 to 1.0 eV at a hydroxyl, and took 0.3 to 1.0 eV from a metal with trapped electrons, 0.2 ± 0.1 from a hydride's metal and 0.1 ± 0.2 from an O beside a vacancy. Beside a charged defect that was alone, with no free carriers, the shifts would be roughly 0.2 eV higher for each positive charge and lower for each negative one, which can be 100% of them, and that isn't added. The few drawn atoms leave the zero of the shifts with a hole unsure by about 0.04 eV, or 8% of a shift of 0.5 eV. In five defects' cells, a cutoff of 600 eV or four k-points moved r²SCAN's shifts by at most 0.01 eV, or 2% of their mean size. Between gases, such shifts were within about 5% of those of PySCF with all electrons, though each metal had only two or three gases. No larger cell was tried, and no second code has repeated a film. Against hydroxyls' measured O 1s shifts in eight crystalline hydroxides and oxyhydroxides, r²SCAN's were 14% (0.16 eV) off on average, mostly too small, which passes our bar of 25%. LAK's and HSE06's were 12% off. In amorphous InGaZnO₄, ZnGa₂O₄ and ZnAl₂O₄, seven separations of O 1s from a metal's line, less the same in that metal's own oxide, were 92% (0.23 eV) off in r²SCAN, which misses that bar, though the sources themselves scatter by 0.1 to 0.3 eV. The shifts of metal–metal bonds in GaSe and InSe had the right sign and were 33% too small, but are too few for a test. No shift at a vacancy or a hydride was checked. Sites with no such form, which can be most of them, give no value. Two sites that lead to one form count once, and a quantity is over those that have it in all its methods. The methods share their atoms, so they can agree on a difference that is only the sample's scatter."], "members": [{"member": "In:Ga:Zn = 1:0:0, cooled at 30 K/ps", "note": "Over 29 values, with a standard error of about 0.10. In 3, the form relaxes to another structure in HSE06. In 4, the form lies over another that a wider search found at its site. In 3, the form leaves a lasting rearrangement of the film.", "r²SCAN": 0.28}, {"member": "In:Ga:Zn = 5:0:1, cooled at 30 K/ps", "note": "Over 28 values, with a standard error of about 0.07. In 3, the form lies over another that a wider search found at its site. In 2, the form leaves a lasting rearrangement of the film."}, {"member": "In:Ga:Zn = 2:0:1, cooled at 30 K/ps", "note": "Over 32 values, with a standard error of about 0.11. In 10, the form leaves a lasting rearrangement of the film. In 4, the form lies over another that a wider search found at its site. In 2, the form relaxes to another structure in HSE06.", "r²SCAN": 0.28}, {"member": "In:Ga:Zn = 1:0:1, cooled at 10 K/ps", "note": "Over 28 values, with a standard error of about 0.08. In 11, the form leaves a lasting rearrangement of the film. In 1, the form relaxes to another structure in HSE06. In 1, the form lies over another that a wider search found at its site.", "r²SCAN": 0.04}, {"member": "In:Ga:Zn = 1:0:2, cooled at 10 K/ps", "note": "Over 27 values, with a standard error of about 0.07. In 4, the form lies over another that a wider search found at its site. In 1, the form relaxes to another structure in HSE06. In 5, the form leaves a lasting rearrangement of the film.", "r²SCAN": 0.07}, {"member": "In:Ga:Zn = 1:0:3, cooled at 30 K/ps", "note": "Over 31 values, with a standard error of about 0.06. In 11, the form leaves a lasting rearrangement of the film. In 7, the form lies over another that a wider search found at its site.", "r²SCAN": -0.13}, {"member": "In:Ga:Zn = 1:0:5, cooled at 30 K/ps", "note": "Over 27 values, with a standard error of about 0.000. In 12, the form leaves a lasting rearrangement of the film. In 8, the form lies over another that a wider search found at its site.", "r²SCAN": 0.0}]}, {"quantity": "the mean over a film of the change from the perfect film in the number of the cell's O other than a hydroxyl's with an initial-state shift of over +0.8 eV at charge −1 (with two electrons trapped on metals)", "methods_and_checks": ["Plane-wave PAW DFT in VASP 6.6.1, with the potentials In_d, Ga_d_GW, Zn, O and H, at 450 eV, in a periodic amorphous cell of about 72 metal atoms, made self-consistent at the one k-point (¼, ¼, ¼). Each run begins with a rough one in PBEsol, which in a charged cell gives a BRMIX warning, as it starts from neutral atoms. Every run is a single point at a structure that r²SCAN relaxed in our DFT code, in a cell that a learned potential had quenched. A defect's structure is a minimum from a search about one site. It needn't be the lowest there, nor its charge the stable one. The cell has one defect for about 100 O, and a uniform background cancels any charge. Its O are matched to the perfect film's by the least movement, which also names any vacant site, and a distance from the defect is from the nearest of that site and its H. r²SCAN and LAK are meta-GGAs, and HSE06 is a screened hybrid. A shift is a core electron's binding energy, as XPS sees it, less its element's mean in the perfect cell. An initial-state shift has no hole, and is that of the depth of r²SCAN's 1s level, for the metals too. A shift with the hole comes from the cost in total energy of taking an electron from one atom's O 1s, In 3d, Ga 2p or Zn 2p shell and out of the cell, while the valence electrons relax, without spin, and the atoms and the other core electrons are held. That cost less the 1s level's depth is set against its mean over eight O, or two atoms of that metal, drawn at random from the perfect cell, and the difference is added to the initial-state shift. A defect's cell is aligned with the perfect one on the levels of the half of the atoms that lie furthest from the defect. The atoms described are any hydroxyl's O, the nearest metal to any H on metal and, where electrons are trapped, the nearby metal or pair of metals whose spheres gain most s electrons in r²SCAN. Beside an H, those must also match the metals that hold the electrons in our DFT code. If that leaves no O or no metal, the most changed one is added, which is that within 4 Å whose 1s level the defect moves most, up or down. In, Ga and Zn count as bonded to O within 2.65, 2.35 and 2.5 Å, and to H within 2.45, 2.2 and 2.25, and H to O within 1.3. An initial-state shift can have the wrong sign beside a defect: in our first 450 or so defects, r²SCAN's hole added 0.4 to 1.0 eV at a hydroxyl, and took 0.3 to 1.0 eV from a metal with trapped electrons, 0.2 ± 0.1 from a hydride's metal and 0.1 ± 0.2 from an O beside a vacancy. Beside a charged defect that was alone, with no free carriers, the shifts would be roughly 0.2 eV higher for each positive charge and lower for each negative one, which can be 100% of them, and that isn't added. The few drawn atoms leave the zero of the shifts with a hole unsure by about 0.04 eV, or 8% of a shift of 0.5 eV. In five defects' cells, a cutoff of 600 eV or four k-points moved r²SCAN's shifts by at most 0.01 eV, or 2% of their mean size. Between gases, such shifts were within about 5% of those of PySCF with all electrons, though each metal had only two or three gases. No larger cell was tried, and no second code has repeated a film. Against hydroxyls' measured O 1s shifts in eight crystalline hydroxides and oxyhydroxides, r²SCAN's were 14% (0.16 eV) off on average, mostly too small, which passes our bar of 25%. LAK's and HSE06's were 12% off. In amorphous InGaZnO₄, ZnGa₂O₄ and ZnAl₂O₄, seven separations of O 1s from a metal's line, less the same in that metal's own oxide, were 92% (0.23 eV) off in r²SCAN, which misses that bar, though the sources themselves scatter by 0.1 to 0.3 eV. The shifts of metal–metal bonds in GaSe and InSe had the right sign and were 33% too small, but are too few for a test. No shift at a vacancy or a hydride was checked. Sites with no such form, which can be most of them, give no value. Two sites that lead to one form count once, and a quantity is over those that have it in all its methods. The methods share their atoms, so they can agree on a difference that is only the sample's scatter."], "members": [{"member": "In:Ga:Zn = 1:0:0, cooled at 30 K/ps", "note": "Over 35 values, with a standard error of about 0.14. In 28, the form is shallow in r²SCAN, and may ionise in a larger cell. In 26, the form leaves a lasting rearrangement of the film. In 35, the form is of a sort that in HSE06 is almost never as stable as charge +1, except in Ga-rich films with no In. In 4, the form relaxes to another structure in HSE06. In 11, the form lies over another that a wider search found at its site."}, {"member": "In:Ga:Zn = 5:0:1, cooled at 30 K/ps", "note": "Over 29 values, with a standard error of about 0.08. In 25, the form is shallow in r²SCAN, and may ionise in a larger cell. In 21, the form leaves a lasting rearrangement of the film. In 29, the form is of a sort that in HSE06 is almost never as stable as charge +1, except in Ga-rich films with no In. In 3, the form lies over another that a wider search found at its site. In 4, the form relaxes to another structure in HSE06.", "r²SCAN": -0.03}, {"member": "In:Ga:Zn = 2:0:1, cooled at 30 K/ps", "note": "Over 33 values, with a standard error of about 0.13. In 18, the form leaves a lasting rearrangement of the film. In 33, the form is of a sort that in HSE06 is almost never as stable as charge +1, except in Ga-rich films with no In. In 28, the form is shallow in r²SCAN, and may ionise in a larger cell. In 8, the form lies over another that a wider search found at its site. In 4, the form relaxes to another structure in HSE06.", "r²SCAN": 0.12}, {"member": "In:Ga:Zn = 1:0:1, cooled at 10 K/ps", "note": "Over 30 values, with a standard error of about 0.07. In 16, the form leaves a lasting rearrangement of the film. In 30, the form is of a sort that in HSE06 is almost never as stable as charge +1, except in Ga-rich films with no In. In 24, the form is shallow in r²SCAN, and may ionise in a larger cell. In 6, the form lies over another that a wider search found at its site. In 1, the form relaxes to another structure in HSE06.", "r²SCAN": 0.0}, {"member": "In:Ga:Zn = 1:0:2, cooled at 10 K/ps", "note": "Over 29 values, with a standard error of about 0.06. In 24, the form is shallow in r²SCAN, and may ionise in a larger cell. In 7, the form lies over another that a wider search found at its site. In 29, the form is of a sort that in HSE06 is almost never as stable as charge +1, except in Ga-rich films with no In. In 17, the form leaves a lasting rearrangement of the film.", "r²SCAN": 0.1}, {"member": "In:Ga:Zn = 1:0:3, cooled at 30 K/ps", "note": "Over 29 values, with a standard error of about 0.06. In 28, the form is shallow in r²SCAN, and may ionise in a larger cell. In 15, the form leaves a lasting rearrangement of the film. In 29, the form is of a sort that in HSE06 is almost never as stable as charge +1, except in Ga-rich films with no In. In 4, the form lies over another that a wider search found at its site."}, {"member": "In:Ga:Zn = 1:0:5, cooled at 30 K/ps", "note": "Over 24 values, with a standard error of about 0.08. In 24, the form is of a sort that in HSE06 is almost never as stable as charge +1, except in Ga-rich films with no In. In 19, the form is shallow in r²SCAN, and may ionise in a larger cell. In 11, the form leaves a lasting rearrangement of the film. In 5, the form lies over another that a wider search found at its site.", "r²SCAN": -0.08}]}, {"quantity": "the mean over a film of the change from the perfect film in the number of the cell's O with an initial-state shift of over +0.8 eV at charge −1", "methods_and_checks": ["Plane-wave PAW DFT in VASP 6.6.1, with the potentials In_d, Ga_d_GW, Zn, O and H, at 450 eV, in a periodic amorphous cell of about 72 metal atoms, made self-consistent at the one k-point (¼, ¼, ¼). Each run begins with a rough one in PBEsol, which in a charged cell gives a BRMIX warning, as it starts from neutral atoms. Every run is a single point at a structure that r²SCAN relaxed in our DFT code, in a cell that a learned potential had quenched. A defect's structure is a minimum from a search about one site. It needn't be the lowest there, nor its charge the stable one. The cell has one defect for about 100 O, and a uniform background cancels any charge. Its O are matched to the perfect film's by the least movement, which also names any vacant site, and a distance from the defect is from the nearest of that site and its H. r²SCAN and LAK are meta-GGAs, and HSE06 is a screened hybrid. A shift is a core electron's binding energy, as XPS sees it, less its element's mean in the perfect cell. An initial-state shift has no hole, and is that of the depth of r²SCAN's 1s level, for the metals too. A shift with the hole comes from the cost in total energy of taking an electron from one atom's O 1s, In 3d, Ga 2p or Zn 2p shell and out of the cell, while the valence electrons relax, without spin, and the atoms and the other core electrons are held. That cost less the 1s level's depth is set against its mean over eight O, or two atoms of that metal, drawn at random from the perfect cell, and the difference is added to the initial-state shift. A defect's cell is aligned with the perfect one on the levels of the half of the atoms that lie furthest from the defect. The atoms described are any hydroxyl's O, the nearest metal to any H on metal and, where electrons are trapped, the nearby metal or pair of metals whose spheres gain most s electrons in r²SCAN. Beside an H, those must also match the metals that hold the electrons in our DFT code. If that leaves no O or no metal, the most changed one is added, which is that within 4 Å whose 1s level the defect moves most, up or down. In, Ga and Zn count as bonded to O within 2.65, 2.35 and 2.5 Å, and to H within 2.45, 2.2 and 2.25, and H to O within 1.3. An initial-state shift can have the wrong sign beside a defect: in our first 450 or so defects, r²SCAN's hole added 0.4 to 1.0 eV at a hydroxyl, and took 0.3 to 1.0 eV from a metal with trapped electrons, 0.2 ± 0.1 from a hydride's metal and 0.1 ± 0.2 from an O beside a vacancy. Beside a charged defect that was alone, with no free carriers, the shifts would be roughly 0.2 eV higher for each positive charge and lower for each negative one, which can be 100% of them, and that isn't added. The few drawn atoms leave the zero of the shifts with a hole unsure by about 0.04 eV, or 8% of a shift of 0.5 eV. In five defects' cells, a cutoff of 600 eV or four k-points moved r²SCAN's shifts by at most 0.01 eV, or 2% of their mean size. Between gases, such shifts were within about 5% of those of PySCF with all electrons, though each metal had only two or three gases. No larger cell was tried, and no second code has repeated a film. Against hydroxyls' measured O 1s shifts in eight crystalline hydroxides and oxyhydroxides, r²SCAN's were 14% (0.16 eV) off on average, mostly too small, which passes our bar of 25%. LAK's and HSE06's were 12% off. In amorphous InGaZnO₄, ZnGa₂O₄ and ZnAl₂O₄, seven separations of O 1s from a metal's line, less the same in that metal's own oxide, were 92% (0.23 eV) off in r²SCAN, which misses that bar, though the sources themselves scatter by 0.1 to 0.3 eV. The shifts of metal–metal bonds in GaSe and InSe had the right sign and were 33% too small, but are too few for a test. No shift at a vacancy or a hydride was checked. Sites with no such form, which can be most of them, give no value. Two sites that lead to one form count once, and a quantity is over those that have it in all its methods. The methods share their atoms, so they can agree on a difference that is only the sample's scatter."], "members": [{"member": "In:Ga:Zn = 1:0:0, cooled at 30 K/ps", "note": "Over 28 values, with a standard error of about 0.09. In 9, the form leaves a lasting rearrangement of the film. In 28, the form is of a sort that usually isn't the lowest at this charge. In 1, the form lies over another that a wider search found at its site. In 1, the form relaxes to another structure in HSE06."}, {"member": "In:Ga:Zn = 5:0:1, cooled at 30 K/ps", "note": "Over 30 values, with a standard error of about 0.05. In 30, the form is of a sort that usually isn't the lowest at this charge. In 11, the form leaves a lasting rearrangement of the film. In 3, the form lies over another that a wider search found at its site. In 2, the form relaxes to another structure in HSE06.", "r²SCAN": 0.0}, {"member": "In:Ga:Zn = 2:0:1, cooled at 30 K/ps", "note": "Over 33 values, with a standard error of about 0.10. In 33, the form is of a sort that usually isn't the lowest at this charge. In 1, the form lies over another that a wider search found at its site. In 2, the form relaxes to another structure in HSE06. In 10, the form leaves a lasting rearrangement of the film. In 1, the form is shallow in r²SCAN, and may ionise in a larger cell.", "r²SCAN": 0.03}, {"member": "In:Ga:Zn = 1:0:1, cooled at 10 K/ps", "note": "Over 29 values, with a standard error of about 0.06. In 29, the form is of a sort that usually isn't the lowest at this charge. In 11, the form leaves a lasting rearrangement of the film. In 1, the form is shallow in r²SCAN, and may ionise in a larger cell. In 1, the form lies over another that a wider search found at its site. In 1, the form relaxes to another structure in HSE06.", "r²SCAN": -0.03}, {"member": "In:Ga:Zn = 1:0:2, cooled at 10 K/ps", "note": "Over 28 values, with a standard error of about 0.000. In 8, the form leaves a lasting rearrangement of the film. In 28, the form is of a sort that usually isn't the lowest at this charge. In 2, the form is shallow in r²SCAN, and may ionise in a larger cell. In 2, the form relaxes to another structure in HSE06.", "r²SCAN": 0.0}, {"member": "In:Ga:Zn = 1:0:3, cooled at 30 K/ps", "note": "Over 28 values, with a standard error of about 0.07. In 28, the form is of a sort that usually isn't the lowest at this charge. In 9, the form leaves a lasting rearrangement of the film. In 1, the form is shallow in r²SCAN, and may ionise in a larger cell. In 1, the form relaxes to another structure in HSE06."}, {"member": "In:Ga:Zn = 1:0:5, cooled at 30 K/ps", "note": "Over 24 values, with a standard error of about 0.04. In 24, the form is of a sort that usually isn't the lowest at this charge. In 1, the form lies over another that a wider search found at its site. In 6, the form leaves a lasting rearrangement of the film. In 1, the form relaxes to another structure in HSE06.", "r²SCAN": -0.04}]}, {"quantity": "the mean over a film of the Zn 2p shift of the most changed metal within 4 Å at charge +1, with the hole, in eV", "methods_and_checks": ["Plane-wave PAW DFT in VASP 6.6.1, with the potentials In_d, Ga_d_GW, Zn, O and H, at 450 eV, in a periodic amorphous cell of about 72 metal atoms, made self-consistent at the one k-point (¼, ¼, ¼). Each run begins with a rough one in PBEsol, which in a charged cell gives a BRMIX warning, as it starts from neutral atoms. Every run is a single point at a structure that r²SCAN relaxed in our DFT code, in a cell that a learned potential had quenched. A defect's structure is a minimum from a search about one site. It needn't be the lowest there, nor its charge the stable one. The cell has one defect for about 100 O, and a uniform background cancels any charge. Its O are matched to the perfect film's by the least movement, which also names any vacant site, and a distance from the defect is from the nearest of that site and its H. r²SCAN and LAK are meta-GGAs, and HSE06 is a screened hybrid. A shift is a core electron's binding energy, as XPS sees it, less its element's mean in the perfect cell. An initial-state shift has no hole, and is that of the depth of r²SCAN's 1s level, for the metals too. A shift with the hole comes from the cost in total energy of taking an electron from one atom's O 1s, In 3d, Ga 2p or Zn 2p shell and out of the cell, while the valence electrons relax, without spin, and the atoms and the other core electrons are held. That cost less the 1s level's depth is set against its mean over eight O, or two atoms of that metal, drawn at random from the perfect cell, and the difference is added to the initial-state shift. A defect's cell is aligned with the perfect one on the levels of the half of the atoms that lie furthest from the defect. The atoms described are any hydroxyl's O, the nearest metal to any H on metal and, where electrons are trapped, the nearby metal or pair of metals whose spheres gain most s electrons in r²SCAN. Beside an H, those must also match the metals that hold the electrons in our DFT code. If that leaves no O or no metal, the most changed one is added, which is that within 4 Å whose 1s level the defect moves most, up or down. In, Ga and Zn count as bonded to O within 2.65, 2.35 and 2.5 Å, and to H within 2.45, 2.2 and 2.25, and H to O within 1.3. An initial-state shift can have the wrong sign beside a defect: in our first 450 or so defects, r²SCAN's hole added 0.4 to 1.0 eV at a hydroxyl, and took 0.3 to 1.0 eV from a metal with trapped electrons, 0.2 ± 0.1 from a hydride's metal and 0.1 ± 0.2 from an O beside a vacancy. Beside a charged defect that was alone, with no free carriers, the shifts would be roughly 0.2 eV higher for each positive charge and lower for each negative one, which can be 100% of them, and that isn't added. The few drawn atoms leave the zero of the shifts with a hole unsure by about 0.04 eV, or 8% of a shift of 0.5 eV. In five defects' cells, a cutoff of 600 eV or four k-points moved r²SCAN's shifts by at most 0.01 eV, or 2% of their mean size. Between gases, such shifts were within about 5% of those of PySCF with all electrons, though each metal had only two or three gases. No larger cell was tried, and no second code has repeated a film. Against hydroxyls' measured O 1s shifts in eight crystalline hydroxides and oxyhydroxides, r²SCAN's were 14% (0.16 eV) off on average, mostly too small, which passes our bar of 25%. LAK's and HSE06's were 12% off. In amorphous InGaZnO₄, ZnGa₂O₄ and ZnAl₂O₄, seven separations of O 1s from a metal's line, less the same in that metal's own oxide, were 92% (0.23 eV) off in r²SCAN, which misses that bar, though the sources themselves scatter by 0.1 to 0.3 eV. The shifts of metal–metal bonds in GaSe and InSe had the right sign and were 33% too small, but are too few for a test. No shift at a vacancy or a hydride was checked. Sites with no such form, which can be most of them, give no value. Two sites that lead to one form count once, and a quantity is over those that have it in all its methods. The methods share their atoms, so they can agree on a difference that is only the sample's scatter."], "members": [{"member": "In:Ga:Zn = 5:0:1, cooled at 30 K/ps", "note": "Over 7 values, with a standard error of about 0.14. In 2, the form lies over another that a wider search found at its site. In 1, the form leaves a lasting rearrangement of the film."}, {"member": "In:Ga:Zn = 2:0:1, cooled at 30 K/ps", "note": "Over 14 values, with a standard error of about 0.06. In 4, the form leaves a lasting rearrangement of the film. In 1, the form lies over another that a wider search found at its site. In 2, the form relaxes to another structure in HSE06.", "r²SCAN": 0.36, "LAK": 0.38, "HSE06": 0.38}, {"member": "In:Ga:Zn = 1:0:1, cooled at 10 K/ps", "note": "Over 14 values, with a standard error of about 0.08. In 4, the form leaves a lasting rearrangement of the film. In 1, the form relaxes to another structure in HSE06.", "HSE06": 0.33}, {"member": "In:Ga:Zn = 1:0:2, cooled at 10 K/ps", "note": "Over 21 values, with a standard error of about 0.05. In 3, the form lies over another that a wider search found at its site. In 1, the form relaxes to another structure in HSE06. In 3, the form leaves a lasting rearrangement of the film.", "r²SCAN": 0.25, "LAK": 0.25, "HSE06": 0.26}, {"member": "In:Ga:Zn = 1:0:3, cooled at 30 K/ps", "note": "Over 25 values, with a standard error of about 0.06. In 9, the form leaves a lasting rearrangement of the film. In 6, the form lies over another that a wider search found at its site.", "r²SCAN": 0.24, "LAK": 0.24, "HSE06": 0.25}, {"member": "In:Ga:Zn = 1:0:5, cooled at 30 K/ps", "note": "Over 25 values, with a standard error of about 0.06. In 11, the form leaves a lasting rearrangement of the film. In 7, the form lies over another that a wider search found at its site.", "HSE06": 0.2}]}, {"quantity": "the mean over a film of the Zn 2p shift of the nearest metal to an H on metal at charge −1, with the hole, in eV", "methods_and_checks": ["Plane-wave PAW DFT in VASP 6.6.1, with the potentials In_d, Ga_d_GW, Zn, O and H, at 450 eV, in a periodic amorphous cell of about 72 metal atoms, made self-consistent at the one k-point (¼, ¼, ¼). Each run begins with a rough one in PBEsol, which in a charged cell gives a BRMIX warning, as it starts from neutral atoms. Every run is a single point at a structure that r²SCAN relaxed in our DFT code, in a cell that a learned potential had quenched. A defect's structure is a minimum from a search about one site. It needn't be the lowest there, nor its charge the stable one. The cell has one defect for about 100 O, and a uniform background cancels any charge. Its O are matched to the perfect film's by the least movement, which also names any vacant site, and a distance from the defect is from the nearest of that site and its H. r²SCAN and LAK are meta-GGAs, and HSE06 is a screened hybrid. A shift is a core electron's binding energy, as XPS sees it, less its element's mean in the perfect cell. An initial-state shift has no hole, and is that of the depth of r²SCAN's 1s level, for the metals too. A shift with the hole comes from the cost in total energy of taking an electron from one atom's O 1s, In 3d, Ga 2p or Zn 2p shell and out of the cell, while the valence electrons relax, without spin, and the atoms and the other core electrons are held. That cost less the 1s level's depth is set against its mean over eight O, or two atoms of that metal, drawn at random from the perfect cell, and the difference is added to the initial-state shift. A defect's cell is aligned with the perfect one on the levels of the half of the atoms that lie furthest from the defect. The atoms described are any hydroxyl's O, the nearest metal to any H on metal and, where electrons are trapped, the nearby metal or pair of metals whose spheres gain most s electrons in r²SCAN. Beside an H, those must also match the metals that hold the electrons in our DFT code. If that leaves no O or no metal, the most changed one is added, which is that within 4 Å whose 1s level the defect moves most, up or down. In, Ga and Zn count as bonded to O within 2.65, 2.35 and 2.5 Å, and to H within 2.45, 2.2 and 2.25, and H to O within 1.3. An initial-state shift can have the wrong sign beside a defect: in our first 450 or so defects, r²SCAN's hole added 0.4 to 1.0 eV at a hydroxyl, and took 0.3 to 1.0 eV from a metal with trapped electrons, 0.2 ± 0.1 from a hydride's metal and 0.1 ± 0.2 from an O beside a vacancy. Beside a charged defect that was alone, with no free carriers, the shifts would be roughly 0.2 eV higher for each positive charge and lower for each negative one, which can be 100% of them, and that isn't added. The few drawn atoms leave the zero of the shifts with a hole unsure by about 0.04 eV, or 8% of a shift of 0.5 eV. In five defects' cells, a cutoff of 600 eV or four k-points moved r²SCAN's shifts by at most 0.01 eV, or 2% of their mean size. Between gases, such shifts were within about 5% of those of PySCF with all electrons, though each metal had only two or three gases. No larger cell was tried, and no second code has repeated a film. Against hydroxyls' measured O 1s shifts in eight crystalline hydroxides and oxyhydroxides, r²SCAN's were 14% (0.16 eV) off on average, mostly too small, which passes our bar of 25%. LAK's and HSE06's were 12% off. In amorphous InGaZnO₄, ZnGa₂O₄ and ZnAl₂O₄, seven separations of O 1s from a metal's line, less the same in that metal's own oxide, were 92% (0.23 eV) off in r²SCAN, which misses that bar, though the sources themselves scatter by 0.1 to 0.3 eV. The shifts of metal–metal bonds in GaSe and InSe had the right sign and were 33% too small, but are too few for a test. No shift at a vacancy or a hydride was checked. Sites with no such form, which can be most of them, give no value. Two sites that lead to one form count once, and a quantity is over those that have it in all its methods. The methods share their atoms, so they can agree on a difference that is only the sample's scatter."], "members": [{"member": "In:Ga:Zn = 5:0:1, cooled at 30 K/ps", "note": "Over 5 values, with a standard error of about 0.07. In 5, the form is of a sort that usually isn't the lowest at this charge. In 1, the form leaves a lasting rearrangement of the film.", "r²SCAN": -0.07, "HSE06": -0.1}, {"member": "In:Ga:Zn = 2:0:1, cooled at 30 K/ps", "note": "Over 16 values, with a standard error of about 0.07. In 16, the form is of a sort that usually isn't the lowest at this charge. In 1, the form lies over another that a wider search found at its site. In 4, the form leaves a lasting rearrangement of the film. In 1, the form is shallow in r²SCAN, and may ionise in a larger cell.", "r²SCAN": 0.06, "LAK": 0.04, "HSE06": 0.04}, {"member": "In:Ga:Zn = 1:0:1, cooled at 10 K/ps", "note": "Over 18 values, with a standard error of about 0.06. In 18, the form is of a sort that usually isn't the lowest at this charge. In 9, the form leaves a lasting rearrangement of the film. In 1, the form is shallow in r²SCAN, and may ionise in a larger cell.", "r²SCAN": 0.03, "LAK": -0.01, "HSE06": 0.01}, {"member": "In:Ga:Zn = 1:0:2, cooled at 10 K/ps", "note": "Over 24 values, with a standard error of about 0.05. In 8, the form leaves a lasting rearrangement of the film. In 24, the form is of a sort that usually isn't the lowest at this charge. In 2, the form is shallow in r²SCAN, and may ionise in a larger cell. In 2, the form relaxes to another structure in HSE06.", "r²SCAN": 0.05, "LAK": 0.0, "HSE06": 0.01}, {"member": "In:Ga:Zn = 1:0:3, cooled at 30 K/ps", "note": "Over 26 values, with a standard error of about 0.05. In 26, the form is of a sort that usually isn't the lowest at this charge. In 9, the form leaves a lasting rearrangement of the film. In 1, the form is shallow in r²SCAN, and may ionise in a larger cell. In 1, the form relaxes to another structure in HSE06.", "r²SCAN": 0.09, "LAK": 0.05, "HSE06": 0.06}, {"member": "In:Ga:Zn = 1:0:5, cooled at 30 K/ps", "note": "Over 22 values, with a standard error of about 0.06. In 22, the form is of a sort that usually isn't the lowest at this charge. In 1, the form lies over another that a wider search found at its site. In 5, the form leaves a lasting rearrangement of the film. In 1, the form relaxes to another structure in HSE06.", "LAK": 0.07, "HSE06": 0.09}]}, {"quantity": "the mean over a film of the Zn 2p shift of a metal with a share of the trapped electrons at charge −1 (with two electrons trapped on metals), with the hole, in eV", "methods_and_checks": ["Plane-wave PAW DFT in VASP 6.6.1, with the potentials In_d, Ga_d_GW, Zn, O and H, at 450 eV, in a periodic amorphous cell of about 72 metal atoms, made self-consistent at the one k-point (¼, ¼, ¼). Each run begins with a rough one in PBEsol, which in a charged cell gives a BRMIX warning, as it starts from neutral atoms. Every run is a single point at a structure that r²SCAN relaxed in our DFT code, in a cell that a learned potential had quenched. A defect's structure is a minimum from a search about one site. It needn't be the lowest there, nor its charge the stable one. The cell has one defect for about 100 O, and a uniform background cancels any charge. Its O are matched to the perfect film's by the least movement, which also names any vacant site, and a distance from the defect is from the nearest of that site and its H. r²SCAN and LAK are meta-GGAs, and HSE06 is a screened hybrid. A shift is a core electron's binding energy, as XPS sees it, less its element's mean in the perfect cell. An initial-state shift has no hole, and is that of the depth of r²SCAN's 1s level, for the metals too. A shift with the hole comes from the cost in total energy of taking an electron from one atom's O 1s, In 3d, Ga 2p or Zn 2p shell and out of the cell, while the valence electrons relax, without spin, and the atoms and the other core electrons are held. That cost less the 1s level's depth is set against its mean over eight O, or two atoms of that metal, drawn at random from the perfect cell, and the difference is added to the initial-state shift. A defect's cell is aligned with the perfect one on the levels of the half of the atoms that lie furthest from the defect. The atoms described are any hydroxyl's O, the nearest metal to any H on metal and, where electrons are trapped, the nearby metal or pair of metals whose spheres gain most s electrons in r²SCAN. Beside an H, those must also match the metals that hold the electrons in our DFT code. If that leaves no O or no metal, the most changed one is added, which is that within 4 Å whose 1s level the defect moves most, up or down. In, Ga and Zn count as bonded to O within 2.65, 2.35 and 2.5 Å, and to H within 2.45, 2.2 and 2.25, and H to O within 1.3. An initial-state shift can have the wrong sign beside a defect: in our first 450 or so defects, r²SCAN's hole added 0.4 to 1.0 eV at a hydroxyl, and took 0.3 to 1.0 eV from a metal with trapped electrons, 0.2 ± 0.1 from a hydride's metal and 0.1 ± 0.2 from an O beside a vacancy. Beside a charged defect that was alone, with no free carriers, the shifts would be roughly 0.2 eV higher for each positive charge and lower for each negative one, which can be 100% of them, and that isn't added. The few drawn atoms leave the zero of the shifts with a hole unsure by about 0.04 eV, or 8% of a shift of 0.5 eV. In five defects' cells, a cutoff of 600 eV or four k-points moved r²SCAN's shifts by at most 0.01 eV, or 2% of their mean size. Between gases, such shifts were within about 5% of those of PySCF with all electrons, though each metal had only two or three gases. No larger cell was tried, and no second code has repeated a film. Against hydroxyls' measured O 1s shifts in eight crystalline hydroxides and oxyhydroxides, r²SCAN's were 14% (0.16 eV) off on average, mostly too small, which passes our bar of 25%. LAK's and HSE06's were 12% off. In amorphous InGaZnO₄, ZnGa₂O₄ and ZnAl₂O₄, seven separations of O 1s from a metal's line, less the same in that metal's own oxide, were 92% (0.23 eV) off in r²SCAN, which misses that bar, though the sources themselves scatter by 0.1 to 0.3 eV. The shifts of metal–metal bonds in GaSe and InSe had the right sign and were 33% too small, but are too few for a test. No shift at a vacancy or a hydride was checked. Sites with no such form, which can be most of them, give no value. Two sites that lead to one form count once, and a quantity is over those that have it in all its methods. The methods share their atoms, so they can agree on a difference that is only the sample's scatter."], "members": [{"member": "In:Ga:Zn = 2:0:1, cooled at 30 K/ps", "note": "Over 6 values, with a standard error of about 0.11. In 5, the form is shallow in r²SCAN, and may ionise in a larger cell. In 3, the form leaves a lasting rearrangement of the film. In 6, the form is of a sort that in HSE06 is almost never as stable as charge +1, except in Ga-rich films with no In. In 1, the form relaxes to another structure in HSE06. In 1, the form lies over another that a wider search found at its site.", "r²SCAN": -0.07, "LAK": -0.15}, {"member": "In:Ga:Zn = 1:0:1, cooled at 10 K/ps", "note": "Over 13 values, with a standard error of about 0.07. In 8, the form leaves a lasting rearrangement of the film. In 13, the form is of a sort that in HSE06 is almost never as stable as charge +1, except in Ga-rich films with no In. In 10, the form is shallow in r²SCAN, and may ionise in a larger cell. In 3, the form lies over another that a wider search found at its site.", "r²SCAN": -0.04, "LAK": -0.13, "HSE06": -0.12}, {"member": "In:Ga:Zn = 1:0:2, cooled at 10 K/ps", "note": "Over 16 values, with a standard error of about 0.09. In 13, the form is shallow in r²SCAN, and may ionise in a larger cell. In 4, the form lies over another that a wider search found at its site. In 16, the form is of a sort that in HSE06 is almost never as stable as charge +1, except in Ga-rich films with no In. In 10, the form leaves a lasting rearrangement of the film.", "r²SCAN": -0.04, "LAK": -0.12}, {"member": "In:Ga:Zn = 1:0:3, cooled at 30 K/ps", "note": "Over 20 values, with a standard error of about 0.07. In 20, the form is shallow in r²SCAN, and may ionise in a larger cell. In 9, the form leaves a lasting rearrangement of the film. In 20, the form is of a sort that in HSE06 is almost never as stable as charge +1, except in Ga-rich films with no In. In 3, the form lies over another that a wider search found at its site.", "r²SCAN": -0.1, "HSE06": -0.2}, {"member": "In:Ga:Zn = 1:0:5, cooled at 30 K/ps", "note": "Over 30 values, with a standard error of about 0.05. In 30, the form is of a sort that in HSE06 is almost never as stable as charge +1, except in Ga-rich films with no In. In 25, the form is shallow in r²SCAN, and may ionise in a larger cell. In 11, the form leaves a lasting rearrangement of the film. In 6, the form lies over another that a wider search found at its site.", "r²SCAN": 0.02, "LAK": -0.05, "HSE06": -0.05}]}]}